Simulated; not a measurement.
{"formula": "Ti2GaN", "space_group": "P6_3/mmc", "property": "the elastic constants, and the bulk, shear and Young's moduli", "method": {"name": "small strains, starting from the crystal as relaxed in optB88-vdW", "program": "VASP 6.6.1", "run_in": "optB88-vdW", "as_run": ["VASP strained the relaxed crystal, in optB88-vdW."], "in_general": "The cell is strained slightly along each independent direction, its atoms are relaxed, and the elastic constants are read from the stresses, in the ground state's own method and magnetic order. The moduli are Hill's means for a dense polycrystal at 0 K. They say how a perfect crystal gives at first, and nothing of when it yields or breaks. Our DFT code, VASP or ABINIT gives the forces and stresses, and our own scripts fit the constants to them. Outside our DFT code they also relax the atoms, and they correct VASP's stress for its cutoff."}, "notes": ["VASP strained the relaxed crystal, in optB88-vdW."], "values": {"bulk_modulus_in_GPa": 160, "shear_modulus_in_GPa": 108, "Young's_modulus_in_GPa": 265}, "structure": {"cell": {"a": 3.014, "c": 13.259}, "sites": [["Ti", "4f", "1/3", "2/3", 0.5867], ["Ga", "2c", "1/3", "2/3", 0.25], ["N", "2a", 0, 0, 0]], "relaxed_in": "optB88-vdW", "starting_structure": "a calculated one from the Materials Project"}, "notes_on_the_results": {"notes": ["Elastic constants in GPa (atoms relaxed under strains of about 2%, x along a and y in the plane of a and b): C₁₁ = 297, C₁₂ = 80.6, C₁₃ = 103, C₃₃ = 278, C₄₄ = 120.", "A polycrystal, by Hill's mean: bulk modulus 160 GPa, shear modulus 108 GPa, Young's modulus 265 GPa, Poisson's ratio 0.23."]}, "run_times": {"this_calculation": ["The learned potential PET-OMat, finite-difference Hessian to precondition DFT's relaxation, 4 runs (8 atoms): 11 to 12 s each on 4 vCPUs (Intel Xeon), summing to 45 s.", "VASP, optB88-vdW relaxation in a fixed cell for the elastic constants, 4 runs (8 atoms, 2,420 k-points, 3 steps): 6.0 to 28 min each on 16 vCPUs (AMD EPYC), summing to 68 min.", "Together these used 18 vCPU-hours."]}}